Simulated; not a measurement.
{"formula": "TaNb5Ru6", "space_group": "Immm", "property": "relaxed structure and formation energy", "method": {"name": "r²SCAN", "program": "dft", "known_error": "On alloys and other crystals with few anions or none in our tests, it missed measured formation enthalpies by 0.05 eV per atom and volumes by 1.5% on average. Its competing phases and elements may have used any of our builds. Put on one zero, their energies agreed within 0.13 meV per atom in nine of ten, but about one magnetic run in fifty ended in another state."}, "notes": ["A learned potential took the relaxation's first steps, and DFT finished it. No distortion of lower symmetry was looked for, except any that an order of spins or orbitals brings, so the crystal may be unstable against one.", "The values with spin–orbit coupling rest on a further run, with no atom moved. All the others leave it out.", "The hull is built from a list of measured and predicted phases of these elements, in the same method. Most of those were relaxed by a learned potential and then loosely by DFT, which in a few left the potential's cell as it was.", "In our tests the cohesive energies of 22 transition metals missed by 0.4 eV per atom on average, and a compound carries its elements' errors in proportion.", "The states at the Fermi level are averaged over about 0.1 eV.", "A label such as Nb1 counts that element's sites, in the structure's order.", "The formation energy is relative to bcc Ta, bcc Nb and hcp Ru.", "Our list of phases has no other structure of this formula, so none was compared."], "values": {"formation_energy_eV_per_atom": -0.335, "energy_above_hull_meV_per_atom": 0, "cohesive_energy_eV_per_atom": 6.83, "band_gap_eV": 0.0, "states_at_fermi_level_per_eV_per_atom": 0.62, "unenhanced_sommerfeld_coefficient_mJ_per_K2_per_mol_of_atoms": 1.47, "density_g_per_cm3": 10.98, "volume_Å3_per_atom": 15.77, "magnetic_order": "none", "formation_energy_with_spin_orbit_eV_per_atom": -0.337, "band_gap_with_spin_orbit_eV": 0.0, "states_at_fermi_level_with_spin_orbit_per_eV_per_atom": 0.63, "dimensions_of_bonding": 3, "is_polar": false, "nearest_neighbours_Å": {"Ta–Ru": 2.62, "Nb–Ru": 2.67, "Nb–Nb": 2.81}, "neighbours": {"Ta": "8 Ru (4 at 2.62 and 4 at 2.64 Å) and 6 Nb (4 at 3.18 and 2 at 3.45 Å)", "Nb1": "4 Nb at 2.81 Å, 8 Ru (4 at 2.84 and 4 at 2.93 Å) and 2 Ta at 3.45 Å", "Nb2": "8 Ru (2 at 2.67, 2 at 2.88 and 4 at 2.89 Å) and 7 Nb (4 at 2.81 to 3.10 and 3 at 3.49 to 3.58 Å)", "Nb3": "8 Ru (2 at 2.67, 4 at 2.68 and 2 at 2.75 Å), 4 Nb (2 at 3.10 and 2 at 3.49 Å) and 2 Ta at 3.18 Å", "Ru1": "2 Ta at 2.62 Å, 6 Nb (2 at 2.67, 2 at 2.75 and 2 at 2.93 Å) and 5 Ru (1 at 2.95 and 4 at 3.03 Å)", "Ru2": "1 Ta at 2.64 Å, 7 Nb at 2.67 to 2.89 Å and 5 Ru (2 at 3.02, 2 at 3.03 and 1 at 3.13 Å)"}, "lowest_mixture_of_other_formulas": [{"formula": "NbRu", "space_group": "Immm", "share_of_atoms": 0.833, "formation_energy_eV_per_atom": -0.309, "structure_is_by_analogy": true}, {"formula": "TaRu", "space_group": "P2/m", "share_of_atoms": 0.167, "formation_energy_eV_per_atom": -0.429, "structure_is_from": "our own calculations"}], "energy_above_that_mixture_meV_per_atom": -6}, "structure": {"cell": {"a": 4.331, "b": 6.908, "c": 12.653}, "sites": [["Ta", "2a", 0, 0, 0], ["Nb", "2d", 0.5, 0, 0.5], ["Nb", "4i", 0, 0, 0.3585], ["Nb", "4j", 0.5, 0, 0.1835], ["Ru", "4h", 0, 0.2862, 0.5], ["Ru", "8l", 0, 0.2265, 0.1677]], "relaxed_in": "r²SCAN", "before_relaxation": {"source": "a guess, made by putting other elements into another crystal's structure, and relaxing or resizing it with learned potentials", "space_group": "Immm", "cell": {"a": 4.411, "b": 6.986, "c": 12.377}, "sites": [["Ta", "2a", 0, 0, 0], ["Nb", "2d", 0.5, 0, 0.5], ["Nb", "4i", 0, 0, 0.3609], ["Nb", "4j", 0.5, 0, 0.1885], ["Ru", "4h", 0, 0.2888, 0.5], ["Ru", "8l", 0, 0.2202, 0.1693]]}}, "notes_on_the_results": {"notes": ["The relaxed crystal is itself among the listed phases, one built by analogy with a form of Nb₅Ru₆Ge.", "No lower state came from starting with parallel or opposed spins."]}, "run_times": {"relaxation_and_ground_state": ["The learned potential PET-MAD, first guess at the structure, which DFT may not use (12 atoms): 17 s on 4 vCPUs (AMD EPYC).", "r²SCAN single point, 7 runs (12 atoms): from 13 s (192 k-points, light settings) to 33 s (192 k-points, spin-polarised, light settings) on 4 vCPUs, summing to 2.9 min.", "r²SCAN single point, 4 runs: from 10 s (12 atoms, 192 k-points, spin-polarised, light settings) to 23 s (24 atoms, 96 k-points, spin-polarised, light settings) on 16 vCPUs (AMD EPYC), summing to 62 s.", "r²SCAN relaxation, 2 runs (12 atoms): 12 s (192 k-points, 6 steps) and 16 s (480 k-points, 5 steps) on 16 vCPUs (AMD EPYC).", "r²SCAN single point with band energies (12 atoms, 240 k-points, bands at 193 k-points): 14 s on 16 vCPUs (AMD EPYC).", "r²SCAN single point with density of states (12 atoms, 135 k-points, 1,080-point k-mesh for the density of states): 12 s on 16 vCPUs (AMD EPYC).", "r²SCAN+SOC single point with density of states (12 atoms, 135 k-points, 1,080-point k-mesh for the density of states): 35 s on 16 vCPUs (AMD EPYC).", "Together these used 53 vCPU-minutes."]}}